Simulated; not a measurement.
{"fragment": "H", "formula": "H", "covered_by": "PF3*, 3 in the cell, or 2.9 a nm²", "face": "Ir(111)", "about": "Part of a network of reactions for the thermal atomic layer deposition of Ir on itself. The slab was cut from the crystal at rev-vdW-DF2's lattice (a = 3.859 Å), and is 11.1 Å thick, with its lowest 67% of atoms held. In rev-vdW-DF2's tests of this slab with Cl, CO and an adatom, a finer k-mesh than the energies' moved an energy of adsorption by up to 0.02 eV (1.0%), a wider cell (where the site was the same) by 0.05 eV (2.3%), and more held layers by 0.06 eV (2.9%), where the percentages are of those energies' mean size.", "method": "Plane-wave PAW DFT in our DFT code. rev-vdW-DF2 made the structures and vibrations, from starts that learned potentials proposed, and r²SCAN+rVV10, optB88-vdW and RPBE are single points on those structures. optB88-vdW is close kin to rev-vdW-DF2, so their agreement shows little. RPBE has no dispersion, so it binds large fragments too weakly, to the slab and to each other. A star marks what is adsorbed. Energies are electronic, with no zero-point energy unless they say so. PET-MAD ran with D3 dispersion. The slab is Ir96, with its lowest 64 atoms held, in a cell of 1.03 nm² by 27.5 Å, with a dipole correction. Its k-mesh is 2×2 shifted for structures and 3×3 shifted for energies, which are extrapolated from a Gaussian smearing of 0.2 eV. Each energy had a search for lower electronic states. rev-vdW-DF2's also tested for a magnet, and the other methods have spin only where it found one. In a bond or a structure the slab's atoms are marked (s) and the layer's (l), and z is from the slab's highest atom under the layer alone. Atoms count as bonded within 1.22 times the sum of their covalent radii plus 0.1 Å, and hollows of different stacking aren't told apart. Wavenumbers are with the slab held still, so by the reduced mass the stretch of a bond to one of its atoms is too low, by up to about half where that atom is much the lighter. The layer is held still too, so the stretch of a heavy atom's bond to one of its light atoms can be several times too low. The layer's copies are spectators, and whatever the equation names is added to them. Every structure has that same count, which stay whole on the slab but are arranged anew, and its energy is taken against the layer alone, as its own search arranged it, which needn't be the lowest way. What is added can squeeze the spectators into the rest of a small cell, which can cost more than on a wide face at this coverage. Only a metal atom that is added, bare or in a complex, may bond to spectators, and not if one of its ligands is their like. Any other bond to one counts as another species, and so as another step. Whether such a layer would form, or last at a process's temperature, isn't tested here.", "the_layer_alone_in_rev-vdW-DF2": {"copies_by_their_bonds": {"P to 1 Ir": 3}}, "known_errors": ["Against 9 binding energies of H, O and small molecules on Ru, Rh and Ir, derived from measurements, the mean absolute error was 0.33 eV (29% of the mean size) in rev-vdW-DF2, 0.49 (43%) in r²SCAN+rVV10, 0.33 (29%) in optB88-vdW and 0.29 (25%) in RPBE. In rev-vdW-DF2, all of them were too strong. RPBE's error is mostly that of NH₃ and two alkanes, which it binds too weakly or not at all. In rev-vdW-DF2, 7 differences between them of over 0.2 eV (0.61 on average) were 25% off, and 100% had the right sign. So rev-vdW-DF2 missed our pass mark (0.2 eV and 25%, with differences under 50% off and 85% right in sign). Trends between faces are barely tested. No measured case had a halogen, a precursor or a large ligand, or was on Mo or a compound.", "That check is of clean faces. Among spectators only two values were checked, water's binding among O on Ru and CO's barrier to burning among O on Rh (with 0.44 of a layer, against the measured 0.5), and the mean absolute error was 0.18 eV (20% of the mean size) in rev-vdW-DF2, 0.33 (37%) in r²SCAN+rVV10, 0.18 (21%) in optB88-vdW and 0.27 (30%) in RPBE. These are too few for a pass.", "A lower arrangement may exist. A fragment that is no step's reactant has seldom had such a start.", "Of 161 random states and tops on covered faces, a search twice as long from another seed found one lower by over 0.1 eV for 29 (18%), by 1.12 eV at most, and only a higher one for 25. It found one for 1 of the 2 that had none.", "In 14 random cases with no spin in the narrower cells, VASP's r²SCAN+rVV10 gave the saddles' heights over their two ends within 0.008 eV of this program's on average (1.0% of their mean size), and 0.04 eV at worst."], "search": "The learned potential PET-MAD relaxed 72 starts, and then 32 changes to the lowest. Another learned potential relaxed the lowest again. DFT relaxed 5 of the proposed structures.", "reaction": "0.5 H2(g) → H*", "its_energy_eV": {"covered": {"rev-vdW-DF2": -0.47, "r²SCAN+rVV10": -0.58, "optB88-vdW": -0.45, "RPBE": -0.35, "range": "0.23 eV, 50% of their mean size (0.13 eV without RPBE)", "signs": "agree"}, "clean": {"rev-vdW-DF2": -0.5, "r²SCAN+rVV10": -0.62, "optB88-vdW": -0.47, "RPBE": -0.37}}, "rise_from_the_clean_face_eV": {"rev-vdW-DF2": 0.03, "r²SCAN+rVV10": 0.04, "optB88-vdW": 0.02, "RPBE": 0.03, "range": "0.02 eV, of values near zero (0.02 eV without RPBE)", "signs": "too near zero to tell"}, "in_rev-vdW-DF2": {"bonded": "H to 1 Ir", "bonded_on_the_clean_face": "H to 1 Ir", "bonds_to_the_slab_Å": {"H1–Ir(s)": [1.6]}, "bader_charge_e": -0.06, "work_function_eV": {"the_layer_alone": 5.55, "with_it": 5.54}, "wavenumbers_cm-1": "386 398 2119", "to_the_nearest_spectators_Å": ["H1–F(l) 3.67", "H1–F(l) 3.72", "H1–F(l) 4.37"], "structure_Å": "H1 0.00 0.00 1.46; Ir(s) -0.02 0.02 -0.14; F(l) 3.10 -1.34 2.90; F(l) -2.75 2.05 2.90; F(l) -2.06 -3.56 2.93"}, "run_times": ["a search for a fragment's layers with the learned potential PET-MAD (128 atoms): 2,328 s on 16 vCPUs (AMD EPYC).", "anneals by molecular dynamics, and relaxations with a learned potential, and not DFT (108 atoms): 124 s on one shared H100.", "relaxations with a learned potential, and not DFT, 2 runs (108 to 109 atoms): 2 s each on one shared H100.", "rev-vdW-DF2 relaxation of a slab in our DFT code, 10 runs (108 to 109 atoms): 72 to 635 s each on 16 vCPUs (AMD EPYC, Intel Xeon).", "rev-vdW-DF2 single point on a slab in our DFT code, with a search for lower electronic states, 3 runs (108 to 109 atoms): 36 to 614 s each on 16 vCPUs (AMD EPYC, Intel Xeon).", "a search for a fragment's poses with the learned potential PET-MAD (97 atoms): 74 s on 16 vCPUs (Intel Xeon).", "a search for a fragment's poses among spectators with the learned potential PET-MAD (109 atoms): 447 s on 16 vCPUs (Intel Xeon).", "r²SCAN+rVV10 single point on a slab in our DFT code, with a search for lower electronic states, 2 runs (108 to 109 atoms): 253 to 388 s each on 16 vCPUs (AMD EPYC, Intel Xeon).", "optB88-vdW single point on a slab in our DFT code, with a search for lower electronic states, 2 runs (108 to 109 atoms): 64 to 119 s each on 16 vCPUs (AMD EPYC, Intel Xeon).", "RPBE single point on a slab in our DFT code, with a search for lower electronic states, 2 runs (108 to 109 atoms): 71 to 255 s each on 16 vCPUs (AMD EPYC, Intel Xeon).", "rev-vdW-DF2 force constants of an adsorbate by finite differences in our DFT code (109 atoms): 330 s on 16 vCPUs (Intel Xeon)."]}